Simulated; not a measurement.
{"material": "WNi₄ on ZnO(10-10)", "family": "contacts to zinc oxide and gallium oxide", "design": {"semiconductor": "ZnO", "face": "(10-10)", "contact": "WNi4"}, "name": "WNi₄ on ZnO(10-10)", "semiconductor": "ZnO", "semiconductor_face": "(10-10)", "contact": "WNi4", "contact_structure": "relaxed from COD 1523560", "contact_space_group": "I4/m", "spin": "none, so any magnetic order is left out", "terminating_element": null, "segregated_element": null, "method": "Periodic cells of alternating semiconductor and contact, each with two interfaces and its own orientation of the contact, which takes the strain. The learned potential PET-MAD chose each cell's endings and arrangement. Our DFT code then relaxed all but the semiconductor's middle in r²SCAN (PAW, 480 eV). A barrier joins r²SCAN's Fermi level to the bulk's HSE06 band edges through the electrostatic potential in that middle, with spin–orbit coupling in the valence edge. It and the interface energy are means of the cell's two interfaces. The interface energy is against the bulk semiconductor and the strained contact, whose strain energy is the learned potential's, at the chemical potentials given, and against the pure element for any added atoms. A relaxation has settled once its forces are under 0.12 eV/Å and the next step promises under 0.03 eV, or once they are under 0.35 eV/Å and two steps have gained under 0.03 eV.", "check_against_measurements": {"summary": "This method failed its comparison with measurements on such contacts. Against published electron barriers of 28 contacts on ZnO and β-Ga₂O₃, it was 0.57 eV off (root mean square), and 0.28 eV too low on average. The difference between two contacts was 0.75 eV off, which is worse than the 0.25 eV of predicting none, as it makes barriers vary with the metal far more than measured ones do. Compounds and interface energies are unchecked. That comparison came before the search was made to favour stoichiometric faces, and a rerun of most of its cases was still worse than predicting none. The calculated gaps of ZnO and β-Ga₂O₃ are only 2.50 and 4.19 eV, against a measured 3.35 (as quoted in Allen's thesis, University of Canterbury, 2008) and 4.88 (as quoted by Mock et al., Physical Review B 96, 245205, 2017), so hole barriers are probably too low. So these values are this method's, and aren't known to be a real contact's.", "properties": {}}, "notes": ["with one cell, the barrier is that of the arrangement found, and another search could give a different one", "every interface is clean and at 0 K; the search lets the outer 3 to 4 Å of each crystal mix, which for a reactive metal can take up most or all of the contact, as that may be only 11 Å thick", "the search is short and can miss the lowest arrangement, and the barriers have no image lowering or band bending", "the k-mesh is shifted to leave out the zone's centre, so states at a band's very edge aren't sampled; a negative barrier means that the Fermi level lies in the band, and its size is rough", "VASP supplied the band edges' small steps from the k-mesh to the true extrema, and the spin–orbit shift"], "caution": "Some of these results are doubtful; see the notes after them.", "electron_barrier_eV": -0.01, "hole_barrier_eV": 2.51, "hse06_band_gap_eV": 2.5, "interface_energy_J_per_m2": 1.83, "values_are": "means over the cells", "cells_without_a_result": 0, "barrier_standard_error_eV": 0.27, "barrier_standard_error_is": "from the 0.27 eV by which such a contact's cells usually scatter", "chemical_potentials_against_the_elements_eV": {"Zn": -1.64, "O": -1.64, "W": -0.15, "Ni": -0.04}, "cells": [{"contact_face": "(110)", "contact_strains_percent": [1.3, -5.4], "area_angstrom2": 67.7, "formula": "Ni70O58W20Zn54", "electron_barrier_eV": -0.01, "hole_barrier_eV": 2.51, "interface_energy_J_per_m2": 1.83, "rough_electron_barriers_at_the_semiconductors_upper_and_lower_faces_from_the_field_in_its_middle_eV": [0.2, -0.22], "k_mesh": [4, 4, 1], "largest_force_eV_per_angstrom": 0.045, "relaxation_settled": true, "thickest_mixed_layer_angstrom": 0.0, "contact_atoms": 90, "contact_atoms_over_3.6_angstrom_from_the_semiconductors": 60, "structure_from_the_learned_potential": {"lattice_angstrom": [[6.478, 0.0, 0.0], [0.0, 10.451, 0.0], [0.808, -2.369, 34.877]], "species": ["Ni", "Ni", "Ni", "Ni", "Ni", "Ni", "Ni", "Ni", "Ni", "Ni", "Ni", "Ni", "Ni", "Ni", "Ni", "W", "W", "W", "W", "W", "Ni", "Ni", "Ni", "Ni", "Ni", "O", "O", "O", "O", "O", "O", "Zn", "Zn", "Zn", "Zn", "Zn", "Zn", "Zn", "O", "O", "O", "Zn", "O", "O", "O", "O", "O", "Zn", "Zn", "Zn", "Zn", "Zn", "O", "Zn", "O", "Zn", "O", "Zn", "O", "Zn", "O", "Zn", "O", "Zn", "O", "Zn", "O", "Zn", "O", "Zn", "O", "Zn", "O", "Zn", "O", "Zn", "O", "Zn", "O", "Zn", "O", "Zn", "O", "Zn", "O", "Zn", "O", "Zn", "O", "Zn", "O", "Zn", "O", "Zn", "O", "Zn", "O", "Zn", "O", "Zn", "O", "Zn", "O", "Zn", "O", "Zn", "O", "Zn", "O", "Zn", "O", "Zn", "O", "Zn", "O", "Zn", "Zn", "O", "O", "O", "Zn", "O", "Zn", "O", "Zn", "O", "O", "Zn", "Zn", "Zn", "O", "Zn", "O", "Zn", "O", "O", "O", "Ni", "Ni", "Ni", "Ni", "Ni", "W", "W", "W", "W", "W", "Ni", "Ni", "Ni", "Ni", "Ni", "Ni", "Ni", "Ni", "Ni", "Ni", "Ni", "Ni", "Ni", "Ni", "Ni", "Ni", "Ni", "Ni", "Ni", "Ni", "W", "W", "W", "W", "W", "Ni", "Ni", "Ni", "Ni", "Ni", "Ni", "Ni", "Ni", "Ni", "Ni", "Ni", "Ni", "Ni", "Ni", "Ni", "Ni", "Ni", "Ni", "Ni", "Ni", "W", "W", "W", "W", "W", "Ni", "Ni", "Ni", "Ni", "Ni"], "cartesian_positions_angstrom": [[0.079, 2.77, -13.995], [1.398, 6.972, -13.984], [2.721, 0.695, -13.949], [4.008, 4.845, -13.948], [5.271, 9.036, -13.904], [2.421, 2.976, -13.157], [3.734, 7.122, -13.15], [6.312, 5.066, -13.158], [1.094, 9.269, -13.125], [5.044, 0.862, -13.076], [2.185, 5.32, -12.435], [0.92, 1.113, -12.389], [6.113, 7.331, -12.359], [3.423, 9.5, -12.346], [4.726, 3.176, -12.315], [0.601, 3.403, -11.59], [1.893, 7.61, -11.502], [3.245, 1.307, -11.425], [4.548, 5.457, -11.337], [5.82, 9.672, -11.308], [4.262, 7.748, -10.948], [2.9, 3.707, -10.757], [5.648, 1.592, -10.689], [0.437, 5.677, -10.632], [1.695, 10.012, -10.624], [1.242, 4.047, -9.816], [0.137, 0.227, -9.678], [5.022, 8.874, -9.688], [1.528, 6.995, -9.68], [3.92, 4.92, -9.608], [2.934, 0.665, -9.541], [2.913, 8.439, -9.175], [6.08, 7.312, -9.046], [3.952, 2.409, -9.059], [6.356, 2.908, -8.974], [6.44, 10.31, -7.694], [3.278, 5.116, -7.666], [3.186, 0.113, -7.472], [6.455, 8.339, -7.414], [3.304, 3.129, -7.396], [3.182, 8.58, -7.334], [0.011, 5.307, -7.327], [0.029, 3.362, -7.179], [4.887, 0.587, -6.646], [1.731, 5.817, -6.628], [1.512, 0.604, -6.622], [4.794, 5.863, -6.589], [4.789, 7.858, -6.48], [1.604, 7.796, -6.476], [1.672, 2.565, -6.471], [4.903, 2.542, -6.38], [4.864, 0.01, -4.676], [4.855, 8.49, -4.654], [4.847, 5.253, -4.66], [4.856, 3.279, -4.615], [1.609, 0.008, -4.684], [1.617, 8.479, -4.659], [1.634, 5.232, -4.67], [1.628, 3.256, -4.654], [3.239, 7.846, -3.74], [3.239, 5.866, -3.74], [3.239, 2.62, -3.74], [3.239, 0.64, -3.74], [6.478, 7.846, -3.74], [6.478, 5.866, -3.74], [6.478, 2.62, -3.74], [6.478, 0.64, -3.74], [6.478, 0.008, -1.87], [6.478, 8.479, -1.87], [6.478, 5.233, -1.87], [6.478, 3.253, -1.87], [3.239, 0.008, -1.87], [3.239, 8.479, -1.87], [3.239, 5.233, -1.87], [3.239, 3.253, -1.87], [4.858, 7.846, -0.935], [4.858, 5.866, -0.935], [4.858, 2.62, -0.935], [4.858, 0.64, -0.935], [1.619, 7.846, -0.935], [1.619, 5.866, -0.935], [1.619, 2.62, -0.935], [1.619, 0.64, -0.935], [1.619, 0.008, 0.935], [1.619, 8.479, 0.935], [1.619, 5.233, 0.935], [1.619, 3.253, 0.935], [4.858, 0.008, 0.935], [4.858, 8.479, 0.935], [4.858, 5.233, 0.935], [4.858, 3.253, 0.935], [6.478, 7.846, 1.87], [6.478, 5.866, 1.87], [6.478, 2.62, 1.87], [6.478, 0.64, 1.87], [3.239, 7.846, 1.87], [3.239, 5.866, 1.87], [3.239, 2.62, 1.87], [3.239, 0.64, 1.87], [3.239, 0.008, 3.74], [3.239, 8.479, 3.74], [3.239, 5.233, 3.74], [3.239, 3.253, 3.74], [6.478, 0.008, 3.74], [6.478, 8.479, 3.74], [6.478, 5.233, 3.74], [6.478, 3.253, 3.74], [1.618, 7.846, 4.685], [1.603, 5.858, 4.736], [1.624, 2.594, 4.651], [1.623, 0.609, 4.738], [4.852, 7.795, 4.62], [4.867, 5.831, 4.694], [4.859, 2.682, 4.659], [4.86, 0.717, 4.528], [4.881, 10.36, 6.239], [4.901, 5.241, 6.569], [1.68, 3.265, 6.535], [4.936, 3.278, 6.549], [4.787, 8.424, 6.502], [1.554, 5.239, 6.63], [1.548, 8.473, 6.586], [1.661, 10.465, 6.68], [3.247, 5.912, 7.362], [0.06, 2.515, 7.339], [3.42, 0.645, 7.356], [6.368, 0.571, 7.359], [3.298, 2.598, 7.407], [3.17, 7.928, 7.497], [6.416, 7.852, 7.487], [6.418, 5.879, 7.714], [4.905, 0.273, 8.767], [5.752, 8.785, 9.14], [3.498, 6.045, 9.253], [0.622, 2.694, 9.232], [3.543, 3.36, 9.302], [2.144, 9.686, 9.36], [6.107, 5.511, 9.595], [1.739, 3.976, 10.156], [2.79, 8.098, 10.18], [0.414, 10.067, 10.188], [4.175, 1.828, 10.33], [0.127, 2.038, 10.901], [5.279, 8.213, 10.909], [4.105, 4.161, 11.009], [2.72, 10.477, 10.999], [1.396, 6.256, 11.062], [5.092, 0.122, 11.732], [3.776, 6.476, 11.768], [6.384, 4.376, 11.79], [2.416, 2.301, 11.919], [1.092, 8.526, 11.928], [3.481, 8.78, 12.595], [2.256, 4.606, 12.641], [4.798, 2.472, 12.656], [0.921, 0.403, 12.645], [6.07, 6.639, 12.652], [5.773, 8.958, 13.434], [0.618, 2.702, 13.447], [4.562, 4.796, 13.462], [1.942, 6.87, 13.465], [3.269, 0.604, 13.475], [2.969, 2.901, 14.308], [4.253, 7.083, 14.274], [5.579, 0.798, 14.282], [0.401, 4.978, 14.299], [1.666, 9.165, 14.302], [5.313, 3.111, 15.127], [0.118, 7.296, 15.118], [1.432, 1.027, 15.115], [2.729, 5.203, 15.134], [4.006, 9.38, 15.124], [5.065, 5.434, 15.954], [6.351, 9.607, 15.947], [1.176, 3.336, 15.959], [2.465, 7.516, 15.956], [3.778, 1.242, 15.958], [3.499, 3.526, 16.8], [4.79, 7.708, 16.799], [6.093, 1.438, 16.792], [0.901, 5.627, 16.795], [2.197, 9.801, 16.795], [5.83, 3.749, 17.579], [0.644, 7.928, 17.579], [1.949, 1.654, 17.578], [3.234, 5.834, 17.589], [4.536, 10.005, 17.585], [4.274, 1.838, 18.426], [5.552, 6.03, 18.433], [0.376, 10.206, 18.416], [1.672, 3.947, 18.418], [2.975, 8.117, 18.431], [0.13, 2.074, 19.244], [1.413, 6.262, 19.262], [2.725, 10.43, 19.248], [4.019, 4.157, 19.253], [5.32, 8.333, 19.276], [6.355, 4.384, 20.078], [1.177, 8.566, 20.086], [2.472, 2.294, 20.06], [3.753, 6.469, 20.101], [5.062, 0.182, 20.092]]}, "structure_relaxed_in_r2scan": {"lattice_angstrom": [[6.478, 0.0, 0.0], [0.0, 10.451, 0.0], [0.816, -2.364, 34.886]], "species": ["Ni", "Ni", "Ni", "Ni", "Ni", "Ni", "Ni", "Ni", "Ni", "Ni", "Ni", "Ni", "Ni", "Ni", "Ni", "W", "W", "W", "W", "W", "Ni", "Ni", "Ni", "Ni", "Ni", "O", "O", "O", "O", "O", "O", "Zn", "Zn", "Zn", "Zn", "Zn", "Zn", "Zn", "O", "O", "O", "Zn", "O", "O", "O", "O", "O", "Zn", "Zn", "Zn", "Zn", "Zn", "O", "Zn", "O", "Zn", "O", "Zn", "O", "Zn", "O", "Zn", "O", "Zn", "O", "Zn", "O", "Zn", "O", "Zn", "O", "Zn", "O", "Zn", "O", "Zn", "O", "Zn", "O", "Zn", "O", "Zn", "O", "Zn", "O", "Zn", "O", "Zn", "O", "Zn", "O", "Zn", "O", "Zn", "O", "Zn", "O", "Zn", "O", "Zn", "O", "Zn", "O", "Zn", "O", "Zn", "O", "Zn", "O", "Zn", "O", "Zn", "O", "Zn", "O", "Zn", "Zn", "O", "O", "O", "Zn", "O", "Zn", "O", "Zn", "O", "O", "Zn", "Zn", "Zn", "O", "Zn", "O", "Zn", "O", "O", "O", "Ni", "Ni", "Ni", "Ni", "Ni", "W", "W", "W", "W", "W", "Ni", "Ni", "Ni", "Ni", "Ni", "Ni", "Ni", "Ni", "Ni", "Ni", "Ni", "Ni", "Ni", "Ni", "Ni", "Ni", "Ni", "Ni", "Ni", "Ni", "W", "W", "W", "W", "W", "Ni", "Ni", "Ni", "Ni", "Ni", "Ni", "Ni", "Ni", "Ni", "Ni", "Ni", "Ni", "Ni", "Ni", "Ni", "Ni", "Ni", "Ni", "Ni", "Ni", "W", "W", "W", "W", "W", "Ni", "Ni", "Ni", "Ni", "Ni"], "cartesian_positions_angstrom": [[0.078, 2.755, -14.005], [1.384, 6.963, -14.003], [2.715, 0.681, -13.953], [3.989, 4.831, -13.953], [5.258, 9.027, -13.906], [2.42, 2.965, -13.134], [3.722, 7.112, -13.135], [6.302, 5.036, -13.148], [1.064, 9.261, -13.084], [5.043, 0.85, -13.049], [2.158, 5.325, -12.429], [0.925, 1.121, -12.375], [6.116, 7.292, -12.341], [3.395, 9.479, -12.335], [4.732, 3.174, -12.296], [0.608, 3.398, -11.591], [1.898, 7.585, -11.531], [3.26, 1.3, -11.429], [4.53, 5.452, -11.37], [5.8, 9.665, -11.298], [4.266, 7.74, -10.958], [2.898, 3.722, -10.767], [5.663, 1.585, -10.686], [0.418, 5.681, -10.568], [1.689, 10.026, -10.617], [1.252, 4.007, -9.812], [0.108, 0.175, -9.662], [4.987, 8.825, -9.653], [1.591, 7.042, -9.677], [3.887, 4.965, -9.624], [2.918, 0.692, -9.521], [2.939, 8.471, -9.178], [6.135, 7.346, -9.014], [3.967, 2.436, -9.074], [6.382, 2.884, -8.955], [6.435, 10.342, -7.674], [3.293, 5.155, -7.689], [3.183, 0.153, -7.484], [6.471, 8.396, -7.367], [3.314, 3.158, -7.405], [3.184, 8.621, -7.321], [0.011, 5.358, -7.503], [0.038, 3.413, -7.169], [4.88, 0.627, -6.627], [1.728, 5.826, -6.637], [1.511, 0.647, -6.613], [4.801, 5.878, -6.587], [4.796, 7.86, -6.488], [1.615, 7.795, -6.473], [1.68, 2.613, -6.479], [4.912, 2.592, -6.389], [4.864, 0.013, -4.693], [4.854, 8.495, -4.645], [4.85, 5.263, -4.694], [4.856, 3.285, -4.598], [1.607, 0.014, -4.705], [1.619, 8.489, -4.644], [1.631, 5.241, -4.708], [1.63, 3.263, -4.638], [3.239, 7.846, -3.74], [3.239, 5.866, -3.74], [3.239, 2.62, -3.74], [3.239, 0.64, -3.74], [6.478, 7.846, -3.74], [6.478, 5.866, -3.74], [6.478, 2.62, -3.74], [6.478, 0.64, -3.74], [6.478, 0.008, -1.87], [6.478, 8.479, -1.87], [6.478, 5.233, -1.87], [6.478, 3.253, -1.87], [3.239, 0.008, -1.87], [3.239, 8.479, -1.87], [3.239, 5.233, -1.87], [3.239, 3.253, -1.87], [4.858, 7.846, -0.935], [4.858, 5.866, -0.935], [4.858, 2.62, -0.935], [4.858, 0.64, -0.935], [1.619, 7.846, -0.935], [1.619, 5.866, -0.935], [1.619, 2.62, -0.935], [1.619, 0.64, -0.935], [1.619, 0.008, 0.935], [1.619, 8.479, 0.935], [1.619, 5.233, 0.935], [1.619, 3.253, 0.935], [4.858, 0.008, 0.935], [4.858, 8.479, 0.935], [4.858, 5.233, 0.935], [4.858, 3.253, 0.935], [6.478, 7.846, 1.87], [6.478, 5.866, 1.87], [6.478, 2.62, 1.87], [6.478, 0.64, 1.87], [3.239, 7.846, 1.87], [3.239, 5.866, 1.87], [3.239, 2.62, 1.87], [3.239, 0.64, 1.87], [3.239, 0.008, 3.74], [3.239, 8.479, 3.74], [3.239, 5.233, 3.74], [3.239, 3.253, 3.74], [6.478, 0.008, 3.74], [6.478, 8.479, 3.74], [6.478, 5.233, 3.74], [6.478, 3.253, 3.74], [1.616, 7.851, 4.699], [1.603, 5.863, 4.725], [1.625, 2.59, 4.672], [1.621, 0.608, 4.727], [4.852, 7.793, 4.629], [4.867, 5.833, 4.678], [4.859, 2.678, 4.675], [4.86, 0.718, 4.51], [4.874, 10.364, 6.233], [4.894, 5.245, 6.564], [1.678, 3.267, 6.541], [4.94, 3.284, 6.55], [4.763, 8.426, 6.492], [1.544, 5.241, 6.638], [1.528, 8.481, 6.583], [1.658, 10.478, 6.714], [3.241, 5.92, 7.353], [0.056, 2.518, 7.374], [3.421, 0.67, 7.325], [6.35, 0.571, 7.35], [3.302, 2.616, 7.445], [3.148, 7.929, 7.498], [6.392, 7.862, 7.502], [6.415, 5.886, 7.681], [4.891, 0.275, 8.797], [5.725, 8.767, 9.135], [3.467, 6.016, 9.247], [0.66, 2.633, 9.236], [3.573, 3.476, 9.281], [2.174, 9.716, 9.331], [6.134, 5.509, 9.581], [1.748, 3.961, 10.162], [2.79, 8.1, 10.158], [0.448, 10.069, 10.169], [4.174, 1.864, 10.337], [0.135, 2.04, 10.932], [5.289, 8.258, 10.933], [4.117, 4.159, 11.044], [2.728, 10.481, 10.998], [1.379, 6.264, 11.079], [5.099, 0.125, 11.708], [3.772, 6.475, 11.692], [6.395, 4.386, 11.777], [2.414, 2.29, 11.922], [1.084, 8.521, 11.919], [3.484, 8.787, 12.565], [2.265, 4.613, 12.623], [4.802, 2.492, 12.645], [0.929, 0.406, 12.628], [6.047, 6.644, 12.621], [5.782, 8.982, 13.454], [0.63, 2.717, 13.463], [4.556, 4.805, 13.479], [1.953, 6.877, 13.468], [3.267, 0.601, 13.488], [2.99, 2.912, 14.312], [4.266, 7.102, 14.275], [5.588, 0.819, 14.284], [0.408, 4.999, 14.291], [1.686, 9.175, 14.298], [5.32, 3.119, 15.137], [0.122, 7.305, 15.115], [1.435, 1.034, 15.112], [2.73, 5.211, 15.14], [4.015, 9.385, 15.135], [5.063, 5.436, 15.962], [6.361, 9.609, 15.953], [1.18, 3.339, 15.96], [2.466, 7.519, 15.958], [3.774, 1.246, 15.965], [3.5, 3.531, 16.801], [4.793, 7.705, 16.796], [6.092, 1.438, 16.79], [0.896, 5.627, 16.789], [2.203, 9.803, 16.791], [5.837, 3.752, 17.591], [0.649, 7.927, 17.587], [1.948, 1.655, 17.589], [3.235, 5.838, 17.601], [4.548, 10.009, 17.595], [4.272, 1.841, 18.423], [5.552, 6.029, 18.439], [0.386, 10.204, 18.418], [1.675, 3.949, 18.424], [2.977, 8.119, 18.433], [0.127, 2.073, 19.248], [1.412, 6.262, 19.269], [2.726, 10.426, 19.255], [4.018, 4.152, 19.26], [5.321, 8.332, 19.278], [6.348, 4.372, 20.089], [1.166, 8.548, 20.088], [2.462, 2.279, 20.067], [3.739, 6.465, 20.112], [5.054, 0.17, 20.098]]}}], "notes_on_the_results": {"known_limit": "This design's search didn't favour stoichiometric faces.", "notes": ["the chemical potentials given are in the middle of the range that the two crystals allow; the search could add or remove atoms at those, as if from a reservoir, and the interface energy includes what that gained; had the two crystals been their only source, with pure elements left over, the same cells would give about 2.7 J/m², or less if those elements reacted in turn", "at electron barriers under 0.37 eV the Fermi level is inside r²SCAN's own conduction band, whose electrons may hold the barrier up"]}, "run_times": ["structure search with the learned potential PET-MAD (202 atoms): 1,451 s on 16 vCPUs (AMD EPYC).", "r²SCAN relaxation in our DFT code (202 atoms): 843 s on 16 vCPUs (AMD EPYC).", "r²SCAN single point in our DFT code (202 atoms): 1,072 s on 60 vCPUs (AMD EPYC)."]}